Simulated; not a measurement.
{"formula": "SbI3", "space_group": "R-3", "property": "point defect", "of": {"defect": "Cr on Sb's site"}, "method": {"name": "r²SCAN+rVV10 supercell at one k-point, searched from several starting structures in PBEsol, corrected for its size, and set against HSE06's band edges", "program": "VASP 6.6.1, with our DFT code for the band edges and the permittivity, and pydefect 0.10.1 for the correction", "known_error": "Twenty-nine levels of Ti to Cu, nearly all in tetrahedral semiconductors, were 0.2 eV from measured ones on average, but both in gaps of over 3.5 eV were 0.8 too high; formation energies were 0.5 eV off for Schottky and Frenkel pairs, nearly all in halides, and a like calculation of neutral oxygen vacancies was 0.8 eV off."}, "notes": ["Charges from +3 to −3 were calculated, in a supercell of 48 atoms whose images lie 13.3 Å apart. There, at one mean-value k-point, away from Γ, VASP relaxed 46 defect structures with PBEsol, and then, with r²SCAN+rVV10, the best at each charge that the defect held. A relaxation stops, often at its first step in the second functional, once it is predicted to gain under 4 meV more in the first or 8 meV in the second, and that gain is counted. One that runs out of steps may have up to 50 meV left. The size correction (after Kumagai and Oba) uses a static permittivity of 7 to 22 by axis.", "The remaining notes are on the crystal's structure and ground state.", "The gap of a halide in r²SCAN+rVV10 is typically 25 to 35% too narrow, by our tests.", "With spin–orbit coupling a gap in r²SCAN+rVV10 is usually too narrow, so it needn't be nearer the real one than the gap without."], "caution": "Some of these results are doubtful; see the notes after them.", "structure": {"cell": {"a": 7.424, "c": 20.703}, "sites": [["Sb", "6c", 0, 0, 0.1683], ["I", "18f", 0.0058, 0.3366, 0.919]], "relaxed_in": "r²SCAN+rVV10", "starting_structure": "a measured one from the Crystallography Open Database"}, "values": {"host_band_gap_eV": 2.61, "stable_charges": [0, -1, -2], "transition_levels": [{"charges": "0/-1", "above_valence_band_eV": 1.44, "below_conduction_band_eV": 1.17}, {"charges": "-1/-2", "above_valence_band_eV": 2.36, "below_conduction_band_eV": 0.25}], "formation_energy_with_fermi_level_at_valence_band_top_eV": {"0": 0.22, "-1": 1.66, "-2": 4.03, "-3": 6.65}, "formation_energy_with_fermi_level_in_mid_gap_eV": 0.22, "growth_for_these_energies": {"chemical_potentials_from_elements_at_0_K_eV": {"Cr": -1.11, "Sb": 0.0}, "in_equilibrium_with": ["elemental Sb", "solid CrI₃ from the Materials Project"]}, "unpaired_electrons": {"0": 3, "-1": 4, "-2": null}, "capture_of_a_carrier": {"charge_before": -1, "captures": "hole", "zero_phonon_line_eV": 1.44, "relaxation_energy_eV": 0.58, "mean_phonon_energy_meV": 11, "huang_rhys_factor": 53.9, "classical_barrier_to_nonradiative_capture_eV": 0.31, "emission_peak_if_radiative_eV": 0.86, "emission_width_at_300_K_eV": 0.41}}, "ground_state": {"method": "r²SCAN+rVV10", "program": "our DFT code", "energy_above_hull_meV_per_atom": 0, "magnetic_order": "none"}, "notes_on_the_results": {"notes": ["Aligned by the mean electrostatic potential, HSE06's valence-band top lies 0.23 eV below r²SCAN+rVV10's, and its conduction-band bottom 0.14 eV above r²SCAN+rVV10's, whose gap is 2.25 eV with the supercell's settings. These values leave out spin–orbit coupling, which narrows the ground state's gap by 0.41 eV. Unless it is said below, a deep level stays put while those edges move, so its depth changes by that edge's shift.", "At a charge of 0, with three unpaired electrons and 91% of the atoms' spin on one Cr, it has 6 I at 2.74 to 2.78 Å, where Sb had 6 I at 3.00 to 3.07 Å. At a charge of −1, with four unpaired electrons and 94% of the atoms' spin on one Cr, it has 6 I at 2.75 to 3.14 Å, where Sb had 6 I at 3.00 to 3.07 Å. At a charge of −2, with five unpaired electrons and 81% of the atoms' spin on one Cr, it has 6 I at 2.75 to 3.13 Å, where Sb had 6 I at 3.00 to 3.07 Å.", "By these energies the crystal can't form from I₂ at 1000 K and 1 bar (−1.06 eV for I), so the growth that needs the least of that gas is taken, whether or not it is the best.", "At a charge of −1 the defect can capture a hole from the valence-band top, which frees 1.44 eV. The atoms then move, by 6.2 amu^½ Å in mass-weighted distance, and give 0.58 eV to phonons, so the emission peaks at 0.86 eV. Of that relaxation, 0.12 eV is the correction for the cell's size, mostly for the ions' polarisation beyond it. The motion and its forces are only those within the cell. By the forces that set off that motion, the phonons' mean energy is 11 meV, and so the Huang–Rhys factor is 54. That makes the band 0.19 eV wide at half its height in the cold, and 0.41 eV at 300 K. The two states' parabolas cross 0.31 eV up, which is the classical barrier to capture without light. Any error in HSE06's gap passes into these energies. Stiff modes rule the phonons' mean energy, so the Huang–Rhys factor is a lower bound. This isn't the light of a transition within Cr's own d or f shells, which wasn't calculated. In our tests in GaN, this method's emission peaks were 0.15 to 0.9 eV too low.", "At a charge of −1, −2 and −3 at least one starting structure didn't settle, or rearranged the whole cell, and is left out. Where Cr has a partly filled d or f shell, its levels are less sure, since r²SCAN misplaces such a shell. The spin isn't settled, since with three unpaired electrons the charge of −2 lies only about 0.03 eV higher than with five. That near the conduction-band bottom, and at so high a charge, (−1/−2) may not lie in the gap at all, given the error of the correction for the cell's size.", "With the Fermi level at the valence-band top, the formation energy is 2.19 eV at a charge of +3. By these runs that charge is never stable, and in a larger cell the defect may not keep it.", "With the Fermi level less than 0.95 eV below the conduction-band bottom its energy is below zero, so it would form until it had pushed the Fermi level back.", "At a charge of −3, where it isn't stable, the last carriers may be the band's own, which only so small a cell holds near the defect. By this method, the last electron at a charge of −2 is bound hardly more deeply, if at all, than one that traps itself in the perfect crystal, which gains 0.41 eV with its self-interaction avoided. So it may belong or pass to the host, and that charge may not be stable. Only the nearest neighbours are listed, so longer bonds may be left out. HSE06 often makes so wide a gap too narrow, by a few tenths of an eV or, in the widest, by over 2 eV, so levels may lie further from one edge or both than is given, and one just inside the true gap may be missed. The edges' error also passes into the formation energies of charged states, and of those with a shallow or localised carrier."]}, "run_times": {"this_property": ["Our DFT code, r²SCAN single point, 2 runs (8 atoms): 9 s (3×3×3 k-mesh) and 13 s (5×5×5 k-mesh) on 4 vCPUs (AMD EPYC).", "Our DFT code, r²SCAN single point with band energies, 3 runs (8 atoms, 3×3×3 k-mesh): from 11 s (bands at 15 k-points) to 17 s (bands at 51 k-points) on 4 vCPUs (AMD EPYC), summing to 43 s.", "Our DFT code, HSE06 single point with band energies (8 atoms, 3×3×3 k-mesh, bands at 6 k-points): 50 s on 16 vCPUs (AMD EPYC).", "Our DFT code, r²SCAN single point with band energies (8 atoms, 4×4×4 k-mesh, bands at 4 k-points): 12 s on 4 vCPUs (AMD EPYC).", "Our DFT code, r²SCAN DFPT Γ-point phonons, permittivity and Born charges with their ground state (8 atoms, 4×4×4 k-mesh, further k-points of its own for the field's response): 23 s on 16 vCPUs (AMD EPYC).", "pydefect, finite-size charge corrections, 44 runs: 2 to 3 s each on 4 vCPUs, summing to 1.7 min.", "Its runs, timed or not, include those on the perfect crystal, and any on an element, but not those behind its hull of competing phases."]}}